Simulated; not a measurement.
{"film": "amorphous In–Ga oxide (In:Ga = 1:5)", "defect": "one added H", "series": "Added H atoms in amorphous In–Ga oxide (In:Ga = 1:5), from site to site", "method": "Plane-wave PAW DFT in our DFT code, at the one k-point (¼, ¼, ¼) and at the film's own fixed lattice. r²SCAN found the structures, with the middle of a smooth cutoff at 330 eV in the searches and then at 540 eV. HSE06, DD-PBE0 and HISS are single points at those structures, at 510 eV. DD-PBE0 has 1/ε∞ = 0.298 of exact exchange, by the film's calculated ε∞, and HISS is a double range-separated hybrid. An even number of electrons was relaxed without spin, and then tested for a lower magnetic state in r²SCAN, but in the hybrids only at saddles with a narrow gap. \"HSE06, relaxed\" is no single point, but has each structure converged again in HSE06. At each charge DFT relaxed starting structures about the site, and for a full shell that stayed there a learned potential proposed more. The lowest form at the site was taken, which needn't be the lowest in the cell. Where hops were searched, it then settled, step by step, into any lower minimum that it reaches with its electrons kept, either over less than 0.2 eV or, if that minimum is no hop away, by a way no higher than its lowest hop. Values are for the settled form unless they say otherwise. H was searched throughout one sphere, of radius 3.5 Å about an O, so its forms lie at different places. At +1 it's a hydroxyl. At −1 it was searched as H⁻ on metal, and separately as a hydroxyl beside two electrons that metals trap within 4.2 Å of the H, and a level takes the lower of those in each method unless it says otherwise. That second search mostly began by drawing two metals together as the O between them made way. It had no learned potential, hops or settling, so how fast its form arises is unknown, and charge 0 wasn't started from it. A formation energy has the Fermi level at the conduction edge, counts O from ½O₂ and H from ½H₂ at rest, and has Kumagai and Oba's correction for a charge's images. A level (q/q′) is the Fermi level at which those charges tie. Levels are counted from the same method's conduction edge in the perfect cell, with its atoms at rest, so a negative one is in the gap and a positive one in the band. That edge is at Γ, from a 2×2×2 mesh. Electrons that spread over more than a quarter of the atoms are the band's, and give no value. Atoms' shares and charges, lengths and harmonic wavenumbers are r²SCAN's. A free energy adds the ideal gas and three modes for each atom that comes or goes, and no other change in the film's vibrations or edges. To see whether the glass itself had relaxed, each full shell's form was undone, with any missing O put back in the best of up to 25 holes. A form one hop away wasn't, and may include such a gain. It's the end of one of the lowest few hops, and others may end lower. In, Ga and Zn count as bonded to O within 2.65, 2.35 and 2.5 Å, and to H within 2.45, 2.2 and 2.25. A bond to O is broken or made if it passes that by 0.15 Å on both sides. Coordinates are in Å from the O, the vacant site, the H or the middle of two H.", "film's_making": "The film is modelled by 8 cubic, periodic and stoichiometric cells of 180 atoms, with no surface and no hydrogen of their own. A learned potential cooled each from a melt, at 10 K/ps from 1,900 to 700 K, at no pressure. r²SCAN relaxed the cells to zero pressure, though a cube keeps a shear stress of about 1 GPa, and aged them: it put a vacancy (neutral, and +2) or a proton at each O, or a hydride beside each metal atom, relaxed, undid that and relaxed again, and kept any form that was over 0.04 eV lower with no O–O or metal–metal bond. A wider search can still find lower ones. A sputtered or ALD film isn't made so, and its structure may differ.", "known_errors": "At 34 sites r²SCAN's search was repeated with twice the effort and another seed. Of their 60 forms, 49 kept their energy within 0.05 eV. Seven came out lower, by up to 0.4 eV (about 30% of r²SCAN's gap), and four higher, by up to 0.75. Forms in five compositions were relaxed again in cells eight times as large, in r²SCAN at the lower cutoff and with no new search. Some bare vacancies then gave their electrons to the band, and fell by 0.4 to 1.5 eV (30% of r²SCAN's gap or more), so the small cell can hold forms that a film wouldn't. They were all three neutral ones whose filled level lay within 0.3 eV of the conduction edge, three of 13 from there to 0.7, and seven of nine at +1 within 0.6, but none of 13 deeper forms. With electrons kept at the defect, 39 levels moved by 0.05 eV (root mean square; 4% of that gap), and 81 formation energies by 0.06, but 20 others, in which more than five atoms move over 0.5 Å, by 0.18 (15%). At the same structures, 16 r²SCAN levels differed in VASP by 0.04 eV, and 40 formation energies by 0.07 (root mean squares; 3 and 5% of the gap). From each method's conduction edge, 29 levels lay on average 0.57 eV higher in r²SCAN than in the RPA with G₀W₀'s edge, and 0.40 higher in HSE06 (19 and 14% of G₀W₀'s gap). DD-PBE0's and HISS's differed from the RPA's by 2 and 5% of it (root mean squares), though their gaps are 17% wider. Those tests were made before the hydroxyl was searched at −1. With about twice the starts its energy stayed within 0.05 eV at 17 of 24 sites, fell at six, by up to 0.3 eV (about 25% of r²SCAN's gap), and rose at one, by 0.4. A site then also starts from the whole cell's other minima, which lowered about one in eight, by a median of 0.3 eV and up to 1.2. Others may be missed by as much. In cells eight times as large, 20 forms with two electrons trapped beside one H were relaxed again too. Five of the nine whose filled level lay over r²SCAN's conduction edge or within 0.3 eV of it gave them to the band, but none of 11 deeper ones. With their electrons kept, their levels moved by 0.05 eV (root mean square; 3% of r²SCAN's gap). With the hydroxyl, 13 r²SCAN levels differed in VASP by 0.02 eV (2% of the gap), and 11 lay on average 0.57 eV over the RPA's, HSE06's 0.36 over, DD-PBE0's 0.04 under and HISS's 0.06 over (19, 12, 1 and 2% of G₀W₀'s gap). The correction for images puts its whole charge at the H, which by a model of two point charges lowers its level by about 0.02 eV.", "lab_check": "We found no measured thermodynamic level or formation energy of this defect in an amorphous film, so those and their trends with composition are unchecked. r²SCAN and HSE06 make H a shallow donor in crystalline ZnO, In₂O₃ and β-Ga₂O₃, as H or muonium is observed to be, while DD-PBE0 and HISS put its (+1/−1) level 0.3 eV under β-Ga₂O₃'s conduction edge. In dense amorphous InGaZnO₄ each method makes the lowest H⁺ stabler than the lowest H⁻ up to the conduction edge, in all eight cells, and in HSE06 no neutral atom was stable at any of 58 sites, as measured carriers and muons imply. A hydroxyl beside two trapped electrons, which was searched after that check, is stabler than the cell's lowest H⁺ at the edge in one of them in DD-PBE0 and HISS, and in none in r²SCAN or HSE06. With no bar set, H⁻'s filled level there (at the 50 or so sites where it stood out from the valence band) was on average 27% shallower in HSE06 than a measured state that grows with H but may be OH's, and 3 to 6% deeper in HISS and DD-PBE0. Five of hydrogen's harmonic wavenumbers in crystalline ZnO and In₂O₃ were 5.3% from measured ones in r²SCAN (root mean square, with the stretches' anharmonicity taken out), which just misses our bar of 5%. HSE06's gap of amorphous InGaZnO₄ is 21% under measured ones, and DD-PBE0's and HISS's are 8 to 9% over.", "cell": {"atoms": "In12 Ga60 O108", "side_Å": 12.97, "film's_density_g/cm³": 5.5}, "site": "cell 1, site 81, an O that was chosen at random, apart from its cell's others", "cell's_gap_eV": {"r²SCAN": 2.09, "HSE06": 3.2, "DD-PBE0": 4.38, "HISS": 4.18, "HSE06, relaxed": 3.23}, "calculated_static_permittivity_in_the_correction": 11.8, "charges": [{"charge": "+1", "starting_structures": "57, of which 20 went to another place or bonding", "hydrogen_is": "a hydroxyl", "hydrogen": [{"nearest_O_Å": 0.978, "next_O_Å": 2.04, "between_those_O_Å": 2.67, "nearest_O's_metals": "Ga at 2.07 Å (5 O), In at 2.24 Å (6 O), In at 2.26 Å (6 O)", "Bader_charge_e": 0.61}], "from_the_chosen_site_Å": 4.88, "film's_change": {"furthest_move": "O by 0.48 Å"}, "atoms_within_3.5_Å_xyz": "H 0.00 0.00 0.00; O -0.36 -0.09 0.91; O 1.37 -1.33 -0.71; O -1.29 1.51 -1.28; In 0.29 -2.26 0.86; Ga 1.05 0.87 2.08; In -1.85 1.58 0.85; O 2.49 0.75 0.68; O 0.09 2.41 1.39; Ga 0.25 2.28 -1.97; O 1.86 -1.46 2.08; O -2.58 -1.46 -1.08; O 1.73 1.29 -2.32; Ga 3.10 -1.19 0.47; Ga 3.06 1.07 -1.10", "H's_wavenumbers_cm⁻¹": [3534, 982, 827], "formation_energy_eV": {"r²SCAN": -0.3, "HSE06": -0.03, "DD-PBE0": 0.46, "HISS": 0.35, "HSE06, relaxed": 0.0}, "of_which_the_images'_correction_in_r²SCAN_eV": 0.11, "a_lower_form_one_hop_away": {"hop": "the proton moves to another O", "barrier_in_r²SCAN_eV": 0.42, "formation_energy_eV": {"r²SCAN": -0.56, "HSE06": -0.36, "DD-PBE0": 0.11, "HISS": -0.06, "HSE06, relaxed": -0.32}}, "to_add_for_a_free_energy_eV": {"for its H, against 0.05 bar of H₂": {"100 °C": 0.45}}}, {"charge": "0", "searched_without": "any start from the hydroxyl beside trapped electrons, which with one electron may be a form too, and the lowest", "starting_structures": "2, of which 2 gave electrons to the conduction band", "no_form": "r²SCAN found none here, and the hybrids weren't tried."}, {"charge": "−1", "searched_as": "H⁻ on metal", "starting_structures": "45, of which 8 went to another place or bonding and 2 gave electrons to the conduction band", "hydrogen_is": "H on metal", "hydrogen": [{"nearest_O_Å": 2.427, "its_metals": "Ga at 1.66 Å (5 O), In at 2.29 Å (6 O)", "Bader_charge_e": -0.49}], "from_the_chosen_site_Å": 2.14, "film's_change": {"furthest_move": "O by 0.42 Å"}, "atoms_within_3.5_Å_xyz": "H 0.00 0.00 0.00; Ga -1.35 0.77 0.57; In -0.39 -1.78 -1.39; O -2.19 -0.35 -0.98; Ga 1.39 0.82 1.87; O 1.93 -0.89 1.28; O 2.09 1.37 -0.12; O -1.23 -0.18 2.23; O -0.10 -0.05 -2.64; O -1.29 2.14 -0.92; O 0.09 2.17 1.60; O -0.04 -2.79 0.41; In 2.69 -0.53 -0.71; In 0.74 2.91 -0.62; Ga -1.67 0.94 -2.43; Ga 1.06 -2.37 1.78; O 1.69 -1.96 -1.83", "H's_wavenumbers_cm⁻¹": [1538, 956, 811], "highest_filled_Kohn–Sham_level_with_over_8%_on_H,_where_near_or_over_the_valence_edge_eV": {"r²SCAN": -1.58, "HSE06": -2.45, "DD-PBE0": -3.57, "HISS": -3.26, "HSE06, relaxed": -2.47}, "formation_energy_eV": {"r²SCAN": 0.97, "HSE06": 0.8, "DD-PBE0": 0.29, "HISS": 0.42, "HSE06, relaxed": 0.77}, "of_which_the_images'_correction_in_r²SCAN_eV": 0.13, "to_add_for_a_free_energy_eV": {"for its H, against 0.05 bar of H₂": {"100 °C": 0.32, "250 °C": 0.44}}}, {"charge": "−1", "searched_as": "a hydroxyl beside two trapped electrons", "starting_structures": "97, of which 11 went to another place or bonding, 24 gave electrons to the conduction band and 3 trapped their charge elsewhere in the film", "hydrogen_is": "a hydroxyl", "hydrogen": [{"nearest_O_Å": 1.004, "next_O_Å": 1.58, "between_those_O_Å": 2.57, "nearest_O's_metals": "Ga at 1.88 Å (5 O), Ga at 1.95 Å (6 O)", "Bader_charge_e": 0.62}], "trapped_electrons": {"of_the_highest_filled_level": "In with 3 O has 19% (and gains 0.64 e), Ga with 3 O has 19% (and gains 0.57 e)", "closest_of_those_metals": "In–Ga at 2.48 Å, against 3.37 in the perfect film"}, "from_the_chosen_site_Å": 2.44, "film's_change": {"furthest_move": "In by 1.27 Å", "move_over_0.5_Å": "1 In and 1 O", "bonds_broken": "2 In–O and 1 Ga–O", "bonds_made": "1 Ga–O"}, "atoms_within_3.5_Å_xyz": "H 0.00 0.00 0.00; O 0.25 0.03 0.97; O -0.08 0.02 -1.57; Ga 2.08 -0.38 0.84; Ga -1.20 -0.96 1.81; O 1.64 -1.88 -0.53; O -2.43 -0.68 0.35; In -0.52 2.09 -1.52; O 2.51 0.58 -0.67; Ga 1.78 -0.41 -2.14; Ga 0.07 -2.93 -0.53; O -0.63 -2.76 1.21; O -1.91 2.43 0.00; Ga -2.90 1.08 0.83; Ga -1.04 -0.94 -2.88; O -1.98 0.63 2.45; O -1.05 -2.65 -1.99", "H's_wavenumbers_cm⁻¹": [2928, 1272, 1040], "trapped_electrons'_Kohn–Sham_level_eV": {"r²SCAN": -0.91, "HSE06": -1.63, "DD-PBE0": -2.69, "HISS": -2.26, "HSE06, relaxed": -1.69}, "formation_energy_eV": {"r²SCAN": 1.15, "HSE06": 0.86, "DD-PBE0": 0.36, "HISS": 0.49, "HSE06, relaxed": 0.82}, "of_which_the_images'_correction_in_r²SCAN_eV": 0.14, "to_add_for_a_free_energy_eV": {"for its H, against 0.05 bar of H₂": {"100 °C": 0.44}}, "relaxed_at_+1,_in_r²SCAN_at_the_lower_cutoff": {"over_the_form_given_at_+1_eV": 1.22, "film's_furthest_atom_from_its_first_place_Å": 1.81}}], "level_(+1/−1)_from_the_conduction_edge_eV": {"r²SCAN": 0.63, "HSE06": 0.42, "DD-PBE0": -0.08, "HISS": 0.03, "HSE06, relaxed": 0.39}, "that_level_with_each_form_at_−1_eV": {"searched as H⁻ on metal": {"r²SCAN": 0.63, "HSE06": 0.42, "DD-PBE0": -0.08, "HISS": 0.03, "HSE06, relaxed": 0.39}, "searched as a hydroxyl beside two trapped electrons": {"r²SCAN": 0.72, "HSE06": 0.45, "DD-PBE0": -0.05, "HISS": 0.07, "HSE06, relaxed": 0.41}}, "that_level_with_the_lower_forms_one_hop_away_eV": {"r²SCAN": 0.76, "HSE06": 0.58, "DD-PBE0": 0.09, "HISS": 0.24, "HSE06, relaxed": 0.55}, "stable_charge_at_the_conduction_edge,_before_any_hop": {"r²SCAN": "+1", "HSE06": "+1", "DD-PBE0": "−1", "HISS": "+1", "HSE06, relaxed": "+1"}, "those_methods_agree_on_it": false, "notes": ["At charge +1, it settled outside the places or the bonding that were searched, and the values are for where it went.", "In DD-PBE0, the other charge is the stable one after that hop."], "note_on_the_runs": "A run of rough relaxations has up to four, with the time of all and the steps of the longest.", "run_times": ["rough r²SCAN relaxations of a search, in our DFT code, 59 runs (180 to 181 atoms): 86 to 3,654 s each on 4 vCPUs (AMD EPYC, Intel Xeon).", "relaxations with a learned potential, and not DFT, 2 runs (181 atoms): 7 to 8 s each on one shared H100.", "r²SCAN relaxation and single point, in our DFT code, 3 runs (181 atoms): 394 to 468 s each on 8 vCPUs (Intel Xeon).", "single points in HSE06, DD-PBE0, HISS, with the search for lower states, in our DFT code, 3 runs (181 atoms): 44 to 51 s each on one H100.", "HSE06 relaxation and single point, in our DFT code, 3 runs (181 atoms): 22 to 23 s each on one H100.", "r²SCAN force constants by finite differences, in our DFT code, 3 runs (181 atoms): 556 to 646 s each on 8 vCPUs (AMD EPYC 9755, Intel Xeon).", "the molecule H₂ in each method, in our DFT code (2 atoms): 52 s on one H200.", "rough r²SCAN relaxations of a search, in our DFT code (180 atoms): 7 s on one H200.", "r²SCAN relaxation and single point, in our DFT code (180 atoms): 11 s on one H200.", "single points in HSE06, DD-PBE0, HISS, with the search for lower states, in our DFT code (180 atoms): 41 s on one H200.", "HSE06 relaxation and single point, in our DFT code (180 atoms): 24 s on one H200.", "single points in r²SCAN, HSE06, DD-PBE0, HISS, with the search for lower states, in our DFT code (180 atoms): 135 s on one H200.", "single points in HSE06, with the search for lower states, in our DFT code (180 atoms): 35 s on one H200."]}